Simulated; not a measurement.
{"formula": "Mg2Si", "space_group": "Pnma", "property": "pair of antisites", "of": {"defect": "Mg and Si on each other's sites", "charge": 0}, "method": {"name": "r²SCAN supercell, relaxed in a fixed cell", "program": "dft", "known_error": "It wasn't checked against measurement; in our tests larger cells changed it by up to 0.52 eV, and may change it by more where the two atoms aren't neighbours or leave their sites."}, "notes": ["Two nearby atoms of unlike elements, from among Mg and Si, were exchanged in a supercell of 48 atoms that repeats every 10.6 Å, and all atoms were relaxed in the fixed cell.", "An element's sites are numbered in the order in which the structure lists them."], "values": {"energy_to_exchange_two_nearby_atoms_eV": 2.12}, "structure": {"cell": {"a": 6.993, "b": 4.197, "c": 7.99}, "sites": [["Mg", "4c", 0.0318, 0.25, 0.166], ["Mg", "4c", 0.1402, 0.25, 0.5613], ["Si", "4c", 0.253, 0.25, 0.876]], "relaxed_in": "r²SCAN", "starting_structure": "a calculated one from the Open Quantum Materials Database"}, "ground_state": {"method": "r²SCAN", "program": "dft", "energy_above_hull_meV_per_atom": 89, "magnetic_order": "none"}, "notes_on_the_results": {"notes": ["The cheapest pair is Mg2–Si (2.64 Å), whose exchange takes 2.12 eV.", "The mean distance to the atoms that were nearest to each site goes from 2.68 to 2.50 Å with Si on Mg2's site (1 Mg and 3 Si, which end at 2.43 to 2.60 Å) and from 2.76 to 2.97 Å with Mg on Si's site (6 Mg and 1 Si, which end at 2.60 to 3.15 Å). Those atoms are each site's nearest before the swap, and needn't be so afterwards. The only distance that shortens by 0.4 Å or more, to under 3.6 Å, is Mg–Si, from 4.04 to 3.10 Å.", "The final run's finer k-points raised the swap's energy by 0.10 eV, which is included. One Mg lies 5.3 Å away, about as far as the supercell reaches, yet its bond to one Si, which is 4.6 Å from the defect, goes from 3.08 to 2.97 Å. So the distortion may be that of the defect and its copies together, and a lone one's may differ. A learned potential (PET-OMat) gave DFT its first guesses, and found no other low minimum by pushing the atoms around this pair, leaving aside any in which it goes back. Also relaxed: Mg2–Si (2.67 Å), 0.20 eV higher; Mg2–Si (2.75 Å), 0.47 eV higher; Mg1–Si (2.79 Å), 0.85 eV higher; Mg1–Si (2.91 Å), 0.88 eV higher; Mg1–Si (3.08 Å), 0.97 eV higher. That comparison is only on the relaxation's coarser k-points.", "The remaining notes are on the crystal's structure and ground state.", "The crystal lies 89 meV per atom above another structure of this formula, a measured one (COD 1537740) in space group Fm-3m."]}, "run_times": {"this_property": ["The learned potential PET-OMat, relaxations of a supercell with an antisite pair (48 atoms, 6 defect positions): 30 s on 16 vCPUs (AMD EPYC).", "r²SCAN relaxation in a fixed cell, 7 runs (48 atoms, 16 k-points): from 28 s (5 steps) to 43 s (7 steps) on 16 vCPUs (AMD EPYC), summing to 4.0 min.", "r²SCAN single point, 2 runs: 12 s (12 atoms, 768 k-points) and 2.1 min (48 atoms, 192 k-points) on 16 vCPUs (AMD EPYC).", "r²SCAN single point (12 atoms, 64 k-points): 10 s on 4 vCPUs (AMD EPYC).", "Together these used 1.8 vCPU-hours.", "Its runs, timed or not, include those on the perfect crystal."]}}